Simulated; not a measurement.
{"formula": "YRhF6", "space_group": "R-3", "property": "infrared spectrum", "method": {"name": "r²SCAN, from the harmonic vibrations at Γ and the Born charges", "program": "dft", "known_error": "In our tests of r²SCAN on 200 measured infrared and Raman lines of 41 crystals, half of the frequencies were within 1.6% and nine in ten within 7%, soft ones worst, but no intensity was compared with a measurement."}, "notes": ["By symmetry, the optical modes are 3Ag + 3Eg, seen in Raman spectra alone; and 4Au + 4Eu, seen in infrared spectra alone.", "Only a few kinds of bond are examined in naming a mode's motion, so it may also stretch others.", "The lines are at their harmonic, transverse frequencies. Stability away from Γ wasn't calculated. Intensities are areas, averaged over directions and for a mole of the formula as it's written. A relative one has the largest as 100, and is null where symmetry forbids the line. Brackets give the direction of the field that is absorbed. Only the main shares of the kinetic energy are given.", "The remaining notes are on the crystal's structure and ground state.", "In our tests on compounds of Rh, Ir, Pd, Pt or Au with oxygen or a halogen, the gap in r²SCAN was typically 30 to 50% narrower than HSE06's, which may itself be too wide."], "structure": {"cell": {"a": 5.273, "c": 14.603}, "sites": [["Y", "3a", 0, 0, 0], ["Rh", "3b", 0, 0, 0.5], ["F", "18f", 0.0213, 0.374, 0.2464]], "relaxed_in": "r²SCAN", "starting_structure": "a calculated one from the Alexandria database"}, "values": {"infrared_active_lines": 8, "strongest_line_cm-1": 503, "its_intensity_km_per_mol": 1281, "total_intensity_km_per_mol": 2738, "highest_polar_longitudinal_frequency_cm-1": 631, "lines": [{"frequency_cm-1": 119, "symmetry": "Eg", "relative_intensity": null, "raman_active": true, "kinetic_energy": "F 100%"}, {"frequency_cm-1": 167, "symmetry": "Eu (⊥ c)", "relative_intensity": 14, "raman_active": false, "kinetic_energy": "F 47%, Y 44%"}, {"frequency_cm-1": 169, "symmetry": "Au (∥ c)", "relative_intensity": 7, "raman_active": false, "kinetic_energy": "F 52%, Y 42%"}, {"frequency_cm-1": 205, "symmetry": "Eu (⊥ c)", "relative_intensity": 2, "raman_active": false, "kinetic_energy": "F 81%"}, {"frequency_cm-1": 210, "symmetry": "Ag", "relative_intensity": null, "raman_active": true, "kinetic_energy": "F 100%"}, {"frequency_cm-1": 229, "symmetry": "Ag", "relative_intensity": null, "raman_active": true, "kinetic_energy": "F 100%"}, {"frequency_cm-1": 243, "symmetry": "Au (∥ c)", "relative_intensity": 2, "raman_active": false, "kinetic_energy": "F 85%"}, {"frequency_cm-1": 255, "symmetry": "Eg", "relative_intensity": null, "raman_active": true, "kinetic_energy": "F 100%"}, {"frequency_cm-1": 328, "symmetry": "Au (∥ c)", "relative_intensity": 10, "raman_active": false, "kinetic_energy": "F 53%, Y 27%, Rh 19%"}, {"frequency_cm-1": 332, "symmetry": "Eu (⊥ c)", "relative_intensity": 18, "raman_active": false, "kinetic_energy": "F 60%, Rh 21%, Y 18%"}, {"frequency_cm-1": 503, "symmetry": "Eu (⊥ c)", "relative_intensity": 100, "raman_active": false, "kinetic_energy": "F 74%, Rh 25%", "motion": "stretches Rh–F"}, {"frequency_cm-1": 504, "symmetry": "Au (∥ c)", "relative_intensity": 61, "raman_active": false, "kinetic_energy": "F 72%, Rh 27%", "motion": "stretches Rh–F"}, {"frequency_cm-1": 541, "symmetry": "Eg", "relative_intensity": null, "raman_active": true, "kinetic_energy": "F 100%", "motion": "stretches Rh–F"}, {"frequency_cm-1": 608, "symmetry": "Ag", "relative_intensity": null, "raman_active": true, "kinetic_energy": "F 100%", "motion": "stretches Rh–F"}]}, "ground_state": {"method": "r²SCAN", "program": "dft", "energy_above_hull_meV_per_atom": 67, "magnetic_order": "none"}, "notes_on_the_results": {"notes": ["The Born charges, as means over directions and each element's atoms, are 4.11 for Y, 2.85 for Rh and −1.16 for F. A line's dipole needn't follow from the mean Born charges, since their principal values run from −2.39 to −0.50 for F."]}, "run_times": {"this_property": ["r²SCAN DFPT Γ-point phonons, permittivity and Born charges with their ground state (8 atoms, 5×5×5 k-mesh, further k-points of its own for the field's response): 32 s on 16 vCPUs (Intel Xeon)."]}}